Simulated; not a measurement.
{"series": "SiH3N(CH3)2* → SiH2N(CH3)2* + H* on CoSi(100)", "what_changes": "the layer that covers the face", "about": "These values are gathered from the members' own records, and the series may have further members that aren't given here. A pair of members is compared in the methods that have both. The methods disagree on it if two put it in opposite orders, each by more than any stated margin, and it's otherwise too close to tell if one is within that margin. Signs are counted likewise. A percentage is null where the mean size is within the margin. Agreement between methods doesn't show that they're right.", "quantities": [{"quantity": "the top above the free molecule, in eV", "methods_and_checks": ["Plane-wave PAW DFT. rev-vdW-DF2 made the structures and vibrations, from starts that learned potentials proposed, and r²SCAN+rVV10, optB88-vdW and RPBE are single points on those structures. optB88-vdW is close kin to rev-vdW-DF2, so their agreement shows little. RPBE has no dispersion, so it binds large fragments too weakly, to the slab and to each other. A star marks what is adsorbed. Energies are electronic, with no zero-point energy unless they say so. PET-MAD ran with D3 dispersion. A covered cell keeps its whole layer, and no barrier to getting through that is counted. Against 15 barriers of small molecules on Ru, Rh, Ir and NiAl, derived from measurements (three are those of functionals that match molecular beams, one of them RPBE), the mean absolute error was 0.41 eV (46% of the mean size) in rev-vdW-DF2, 0.50 (55%) in r²SCAN+rVV10, 0.35 (39%) in optB88-vdW and 0.16 (18%) in RPBE. On average rev-vdW-DF2 put the 7 from the gas 0.56 eV (77%) too low, the 5 splittings on the surface 0.29 eV (31%) too low and the 3 recombinations 0.28 eV (22%) too high. In rev-vdW-DF2, 29 differences between them of over 0.2 eV (0.87 on average) were 58% off, and 86% had the right sign. So rev-vdW-DF2 missed our pass mark (0.2 eV and 25%, with differences under 50% off and 85% right in sign). RPBE met it. Trends between faces are barely tested. No measured case had a halogen, a precursor or a large ligand, or was on Mo or a silicide. That check is of clean faces. Among spectators only two values were checked, water's binding among O on Ru and CO's barrier to burning among O on Rh (with 0.44 of a layer, against the measured 0.5), and the mean absolute error was 0.18 eV (20% of the mean size) in rev-vdW-DF2, 0.33 (37%) in r²SCAN+rVV10, 0.18 (21%) in optB88-vdW and 0.27 (30%) in RPBE. These are too few for a pass."], "members": [{"member": "none", "rev-vdW-DF2": -1.98, "r²SCAN+rVV10": -2.25, "optB88-vdW": -1.88, "RPBE": -0.73}, {"member": "iPr-dad*, 1 in the cell, or 0.6 a nm² (iPr-dad is 1,4-diisopropyl-1,4-diazabutadiene, C8H16N2)", "note": "Its own record lists doubts.", "rev-vdW-DF2": -1.93, "r²SCAN+rVV10": -2.05, "optB88-vdW": -2.01, "RPBE": -0.65}, {"member": "iPr-amd*, 2 in the cell, or 1.3 a nm² (iPr-amd is N,N'-diisopropylacetamidinate, C8H17N2)", "note": "Its own record lists doubts.", "rev-vdW-DF2": -1.15, "r²SCAN+rVV10": -1.36, "optB88-vdW": -1.12, "RPBE": 0.75}, {"member": "(Cp)*, 3 in the cell, or 1.9 a nm² (Cp is cyclopentadienyl, C5H5)", "note": "Its own record lists doubts.", "rev-vdW-DF2": -1.84, "r²SCAN+rVV10": -2.1, "optB88-vdW": -1.77, "RPBE": -0.37}, {"member": "(EtCp)*, 3 in the cell, or 1.9 a nm² (EtCp is ethylcyclopentadienyl, C7H9)", "note": "Its own record lists doubts.", "rev-vdW-DF2": -1.48, "r²SCAN+rVV10": -1.7, "optB88-vdW": -1.43, "RPBE": -0.16}, {"member": "acac*, 4 in the cell, or 2.6 a nm² (acac is acetylacetonate, C5H7O2)", "note": "Its own record lists doubts.", "rev-vdW-DF2": -0.23, "r²SCAN+rVV10": -0.47, "optB88-vdW": -0.32, "RPBE": 1.1}, {"member": "Me-amd*, 5 in the cell, or 3.2 a nm² (Me-amd is N,N'-dimethylacetamidinate, C4H9N2)", "note": "Its own record lists doubts. ", "rev-vdW-DF2": -0.32, "r²SCAN+rVV10": -0.55, "optB88-vdW": -0.31, "RPBE": 1.58}, {"member": "CH2CHCH2*, 4 in the cell, or 3.4 a nm²", "note": "Its own record lists doubts. ", "r²SCAN+rVV10": -0.75, "optB88-vdW": -0.41, "RPBE": 1.49}, {"member": "CO*, 4 in the cell, or 3.4 a nm²", "note": "Its own record lists doubts.", "rev-vdW-DF2": -2.14, "r²SCAN+rVV10": -2.42, "optB88-vdW": -2.07, "RPBE": -0.72}, {"member": "N(CH3)2*, 4 in the cell, or 3.4 a nm²", "note": "Its own record lists doubts. ", "rev-vdW-DF2": -1.12, "r²SCAN+rVV10": -1.43, "optB88-vdW": -1.06, "RPBE": 0.84}, {"member": "PF3*, 5 in the cell, or 4.3 a nm²", "note": "Its own record lists doubts.", "r²SCAN+rVV10": -1.32, "optB88-vdW": -1.04, "RPBE": 0.34}, {"member": "Cl*, 10 in the cell, or 8.5 a nm²", "note": "Its own record lists doubts. ", "rev-vdW-DF2": 0.28, "r²SCAN+rVV10": 0.21, "optB88-vdW": 0.42, "RPBE": 1.81}, {"member": "Si*, 16 in the cell, or 13.7 a nm²", "note": "Its own record lists doubts.", "rev-vdW-DF2": -0.18, "r²SCAN+rVV10": -0.29, "optB88-vdW": -0.11, "RPBE": 0.79}, {"member": "Co*, 24 in the cell, or 20.5 a nm²", "note": "Its own record lists doubts.", "rev-vdW-DF2": -2.07, "optB88-vdW": -1.98, "RPBE": -0.9}]}]}